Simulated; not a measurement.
{"formula": "YAuZn", "space_group": "P-62m", "property": "Bader charges", "method": {"name": "r²SCAN, with Bader's analysis of the density", "program": "our DFT code", "known_error": "In our tests on over 100 crystals, our DFT code's and VASP's mean charges of an element differed by 0.01 e in the median, and by about 0.3 e at most, in perchlorates, where our DFT code's match a calculation with all the electrons."}, "notes": ["Sites are numbered by element in the order of the structure's list, and are given only where an element's atoms differ by 0.05 e or more.", "A Bader charge is not an oxidation state: in a salt it's usually smaller, and in an alloy it also counts how the atoms share the space.", "Our own script averages the atoms' charges, and gives any maximum of the density on a bond between two like atoms of a non-metal or metalloid to those atoms.", "Electrons between the atoms, as in an electride, count as an atom's unless the density has a maximum there.", "The values leave out spin–orbit coupling."], "caution": "The crystal's structure or ground state is in some doubt; see the notes after the results.", "values": {"mean_charges_e": {"Y": 1.75, "Au": -1.66, "Zn": -0.09}, "charges_of_unlike_sites_e": {"Au1": -1.41, "Au2": -1.79}, "mean_basin_volumes_Å3": {"Y": 15.5, "Au": 28.3, "Zn": 17.9}}, "structure": {"cell": {"a": 7.413, "c": 3.886}, "sites": [["Y", "3f", 0.4048, 0, 0], ["Au", "1a", 0, 0, 0], ["Au", "2d", "1/3", "2/3", 0.5], ["Zn", "3g", 0.747, 0, 0.5]], "relaxed_in": "r²SCAN", "starting_structure": "a calculated one from the Open Quantum Materials Database"}, "ground_state": {"method": "r²SCAN", "program": "our DFT code", "energy_above_hull_meV_per_atom": 8, "magnetic_order": "none"}, "notes_on_the_results": {"notes": ["The remaining notes are on the crystal's structure and ground state.", "The crystal lies 8 meV per atom above another structure of this formula, one built by analogy with a form of CeAuZn, in space group Pnma."]}, "run_times": {"this_property": ["Our DFT code, r²SCAN single point with Bader charges (9 atoms, 637 k-points): 21 s on 4 vCPUs (AMD EPYC)."]}}